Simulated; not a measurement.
{"formula": "Ag4MnSb2S6", "space_group": "P2_1/c", "property": "refractive index and optical absorption", "method": {"name": "r²SCAN by independent particles, moved to HSE06's gap, without excitons, local fields, phonons or spin–orbit coupling", "program": "dft", "known_error": "We have no test on magnets, and in our tests on 54 other crystals with direct gaps over 1.2 eV, it missed the refractive index measured below the gap by 3% on average."}, "notes": ["In a magnet one shift for all transitions is crude, and those within an ion's own shell, which colour many such crystals, are missing. If p, d or f levels of Sb form a band edge, spin–orbit coupling mixes them, which can brighten a weak or forbidden transition, though not one that parity forbids, and can shrink the spread between polarisations.", "The onsets share the error of HSE06's gap. In our tests on eight chalcogenides of divalent manganese, HSE06 missed the measured gap by 0.3 eV on average, and was about 1 eV too narrow in the one oxide.", "Coordinates of k are in the reciprocal axes of the conventional cell.", "The remaining notes are on the crystal's structure and ground state.", "r²SCAN can choose the wrong magnetic order, or give one to a crystal that really has none."], "caution": "The crystal's structure or ground state is in some doubt; see the notes after the results.", "structure": {"cell": {"a": 6.667, "b": 8.03, "c": 12.294, "beta": 120.91}, "sites": [["Ag", "4e", 0.2491, 0.2009, 0.3198], ["Ag", "4e", 0.2595, 0.5336, 0.022], ["Mn", "2a", 0, 0, 0], ["Sb", "4e", 0.3436, 0.6548, 0.3116], ["S", "4e", 0.101, 0.592, 0.7236], ["S", "4e", 0.2591, 0.2374, 0.6039], ["S", "4e", 0.3463, 0.6747, 0.514]], "relaxed_in": "r²SCAN", "starting_structure": "a measured one from the Crystallography Open Database"}, "values": {"refractive_index_at_long_wavelengths": 2.84, "electronic_permittivity": 8.09, "refractive_index_at_589_nm": 3.21, "refractive_index_at_589_nm_by_polarisation": {"at 15° from a": 3.18, "along b": 3.23, "at 46° from c": 3.23}, "birefringence_at_long_wavelengths": 0.044, "birefringence_at_589_nm": 0.049, "abbe_number": null, "onset_of_direct_absorption_at_1_per_μm_eV": 2.28, "onset_above_band_gap_eV": 0.18, "onset_of_direct_absorption_at_10_per_μm_eV": 2.74, "direct_absorption_at_589_nm_per_μm": 0, "efficiency_of_an_ideal_solar_cell_0.5_μm_thick_by_direct_absorption_percent": 15.5}, "ground_state": {"method": "r²SCAN", "program": "dft", "energy_above_hull_meV_per_atom": 17, "magnetic_order": "antiferromagnetic"}, "notes_on_the_results": {"notes": ["Every transition is moved up by 0.68 eV, which makes the least direct gap 2.20 eV, as in HSE06. The band gap in HSE06 is 2.10 eV, and without phonons nothing is absorbed between the two.", "The transition across r²SCAN's least direct gap, at a point near k = (0.26, 0.33, −0.04), is weak: its Kane energy 2|p|²/m is 0.08 eV, as a mean over polarisations. The first transition at that point whose mean Kane energy is 1 eV or more lies 1.48 eV higher.", "Some polarisation reaches 1 per μm at 2.25 eV, and at 2.39 eV all of them do, a spread of 0.14 eV. The first polarisation lies perpendicular to the ab plane and the last at 6° from a, 85° apart.", "Up to 9 eV, the mean ε₂, smoothed, has a peak of 10 at 4.3 eV.", "The mean index rises by 0.4147 from 656 to 486 nm, for an Abbe number of 5.3, which doesn't count, since the crystal absorbs at or near those wavelengths.", "Sunlight (AM1.5G) offers 12.5 mA/cm² above the band gap of 2.10 eV, of which a film 500 nm thick on a mirror, with no reflection at its front, absorbs 9.4 by direct transitions. With only the radiative loss of a perfect absorber with that gap, a film's efficiency would be 15.5%.", "The remaining notes are on the crystal's structure and ground state.", "Without a U, the gap in r²SCAN of a compound with moments on an open d shell can be several times too narrow."]}, "run_times": {"this_property": ["HSE06 single point with band energies (26 atoms, 12 k-points, bands at 9 k-points, spin-polarised): 2.3 min on 16 vCPUs (AMD EPYC).", "r²SCAN single point with independent-particle optics, 2 runs (26 atoms, 72 k-points, spin-polarised): 2.0 min (1 k-point for the optics, 53 empty bands) and 58 min (116 empty bands) on 16 vCPUs (AMD EPYC).", "Together these used 17 vCPU-hours."]}}